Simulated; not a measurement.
{"formula": "GeSb2Te4", "space_group": "R3m", "property": "point defect", "of": {"defect": "Ni on Ge's site"}, "method": {"name": "DD-RSH-CAM supercell at one k-point, with the atoms held where r²SCAN+rVV10 left them after a search in PBEsol, and corrected for its size", "program": "VASP 6.6.1, with our DFT code for the band gap and the permittivities, and pydefect 0.10.1 for the correction", "known_error": "Only four levels of V to Ni in semiconductors were checked, which were 0.5 eV from measured ones on average and up to 1.2."}, "notes": ["Those differ slightly, which adds to the error of any difference between the runs, and can by itself fail a check.", "Where Ni has a partly filled d or f shell, its levels are less sure, since its structures and spins come from semilocal functionals, and a hybrid too can misplace such a shell.", "An electron that might trap itself beside it wasn't sought. Only the nearest neighbours are listed, so longer bonds may be left out.", "The remaining notes are on the crystal's structure and ground state.", "Without spin–orbit coupling, a narrow gap in r²SCAN+rVV10 of a compound of Sb, Te, Hg or Tl can be too wide as well as too narrow.", "With spin–orbit coupling a gap in r²SCAN+rVV10 is usually too narrow, so it needn't be nearer the real one than the gap without."], "caution": "Some of these results are doubtful; see the notes after them.", "values": {"host_band_gap_eV": 0.34, "stable_charges": [0], "transition_levels": []}, "structure": {"cell": {"a": 4.243, "c": 41.948}, "sites": [["Ge", "3a", 0, 0, 0], ["Sb", "3a", 0, 0, 0.1452], ["Sb", "3a", 0, 0, 0.5739], ["Te", "3a", 0, 0, 0.2821], ["Te", "3a", 0, 0, 0.4379], ["Te", "3a", 0, 0, 0.7], ["Te", "3a", 0, 0, 0.8603]], "relaxed_in": "r²SCAN+rVV10", "starting_structure": "a calculated one from the Materials Project"}, "ground_state": {"method": "r²SCAN+rVV10", "program": "our DFT code", "energy_above_hull_meV_per_atom": 15, "magnetic_order": "none"}, "notes_on_the_results": {"notes": ["Charges from +2 to −2 were calculated, in a supercell of 49 atoms whose images lie 11.2 Å apart. There, at one mean-value k-point, away from Γ, VASP relaxed 26 defect structures with PBEsol, and then, with r²SCAN+rVV10, the best at each charge that the defect held. A relaxation stops, often at its first step in the second functional, once it is predicted to gain under 4 meV more in the first or 8 meV in the second, and that gain is counted. One that runs out of steps may have up to 50 meV left. The size correction (after Kumagai and Oba) uses a static permittivity of 34 to 156 by axis, from our DFT code's perturbation theory with r²SCAN. That functional gives this crystal a direct gap of only 0.25 eV, so the permittivity is a rough one, from a coarse k-mesh that avoids the points of high symmetry.", "VASP then ran DD-RSH-CAM on two of the defect's structures and on the perfect cell, with the atoms held. Those are the states that were stable in r²SCAN or might become so, with any other spin that lay lowest in PBEsol but that neither of the two could hold, and the hybrid hasn't tested any other charge. The valence-band top is the perfect cell's highest level, moved by r²SCAN's step from its k-point to the true top, and the gap of 0.3 eV is DD-RSH-CAM's by our DFT code. Spin–orbit coupling is left out, and may narrow that gap by up to a few tenths of an eV. DD-RSH-CAM's share of exact exchange falls from 100% at short range to 2% at long range, which is the inverse of the crystal's electronic permittivity, and is half way between at 0.4 Å.", "The defect is neutral at every Fermi level, with no level found in the gap. No positive state was found to be stable in the gap. No negative state was found to be stable in the gap.", "Counting from the valence-band top, the study from r²SCAN+rVV10's energies, in HSE06's gap of 0.4 eV, has (0/−2) unsettled at 0.07 eV. Not all of that study's levels are settled.", "At a charge of 0, with two unpaired electrons and 93% of the atoms' spin on one Ni, it has 6 Te at 2.62 to 3.21 Å, where Ge had 6 Te at 2.82 to 3.26 Å.", "At a charge of 0, DD-RSH-CAM leaves a force of 0.9 eV/Å, net of any in the perfect cell, on an atom, so that state might gain up to some tenths of an eV by relaxing.", "The remaining notes are on the crystal's structure and ground state.", "Another structure of this formula, one from Alexandria in space group R-3m, lies 7 meV per atom below the crystal."]}, "run_times": {"this_property": ["Our DFT code, r²SCAN DFPT permittivity and Born charges with their ground state (7 atoms, 196 k-points, 1,323-point k-mesh for the density and further k-points of its own for the field's response): 4.5 min on 16 vCPUs (AMD EPYC).", "Our DFT code, RPA@r²SCAN dielectric matrix at one q-point with its ground state (7 atoms, 4 k-points, 909 empty bands, 150 eV screening cutoff): 15 s on 16 vCPUs (AMD EPYC).", "Our DFT code, DD-RSH-CAM single point (7 atoms, 100 k-points): 64 s on 16 vCPUs (AMD EPYC).", "Our DFT code, DD-RSH-CAM's screened stand-in single point with band energies, 6 runs (7 atoms, 100 k-points): from 1.8 min (bands at 3 k-points) to 7.4 min (bands at 19 k-points) on 16 vCPUs (AMD EPYC), summing to 21 min.", "Our DFT code, r²SCAN single point, 2 runs (7 atoms): 5 s (49 k-points) and 8 s (196 k-points) on 4 vCPUs (AMD EPYC 9R45).", "Our DFT code, r²SCAN single point with band energies, 4 runs (7 atoms): from 6 s (121 k-points, bands at 3 k-points) to 14 s (121 k-points, bands at 88 k-points) on 4 vCPUs, summing to 39 s.", "Our DFT code, HSE06 single point with band energies, 2 runs (7 atoms, 100 k-points, bands at 3 k-points): 74 to 80 s each on 16 vCPUs (AMD EPYC).", "Our DFT code, r²SCAN DFPT permittivity and Born charges with their ground state (7 atoms, 49 k-points): 4.8 min on 4 vCPUs (Intel Xeon 6975P-C).", "Our DFT code, r²SCAN DFPT Γ-point phonons with their ground state (7 atoms, 49 k-points): 14 min on 4 vCPUs (AMD EPYC 9R45).", "pydefect, finite-size charge corrections, 23 runs: 2 to 4 s each on 4 vCPUs, summing to 52 s.", "Its runs, timed or not, include those on the perfect crystal, and the semilocal search for the defect's structures."]}}